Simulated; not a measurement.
{"formula": "GaS", "space_group": "P6_3/mmc", "property": "an insulator's quasiparticle gap, with spin–orbit coupling", "method": {"name": "G₀W₀ with spin–orbit coupling, starting from the crystal as relaxed in r²SCAN+rVV10", "program": "dft", "run_in": "G₀W₀ with spin–orbit coupling", "as_run": ["G₀W₀ from r²SCAN, by the DFT code, on the structure that r²SCAN+rVV10 relaxed in the DFT code, with the screening's full dependence on frequency and without phonons. Each band edge is then moved as spin–orbit coupling moves it in r²SCAN."], "by_quantity": ["band gap, least direct gap: G₀W₀ from r²SCAN, plus r²SCAN's shift by spin–orbit coupling"], "in_general": "One step of many-body perturbation theory corrects the band edges, usually r²SCAN's. With elements beyond Ni, each then moves as spin–orbit coupling moves it in r²SCAN. Excitons and phonons are left out. On 23 heavy-atom crystals it missed measured gaps by 0.2 eV on average and 0.9 at worst, mostly too wide. Beyond those, CsF's was 0.8 too narrow. Copper's filled d levels make gaps about 1 eV too narrow, probably partly because our basis is incomplete. The DFT code calculates the quasiparticle levels, and r²SCAN's with and without the coupling. Our own scripts extrapolate the first in plane waves and k-points, interpolate them onto the crystal's denser bands, and add the coupling's effect.", "caveats": ["No parameter was fitted to measurement, but r²SCAN is G₀W₀'s usual start here because it came nearest to measured gaps in tests, which may have included this crystal."]}, "notes": ["G₀W₀ from r²SCAN, by the DFT code, on the structure that r²SCAN+rVV10 relaxed in the DFT code, with the screening's full dependence on frequency and without phonons. Each band edge is then moved as spin–orbit coupling moves it in r²SCAN."], "values": {"band_gap_by_G₀W₀_plus_r²SCAN's_shift_by_spin–orbit_coupling_in_eV": 2.76, "least_direct_gap_by_G₀W₀_plus_r²SCAN's_shift_by_spin–orbit_coupling_in_eV": 3.13, "excess_of_the_least_direct_gap_over_the_band_gap_by_G₀W₀_plus_r²SCAN's_shift_by_spin–orbit_coupling_in_eV": 0.37}, "structure": {"cell": {"a": 3.579, "c": 15.565}, "sites": [["Ga", "4f", "1/3", "2/3", 0.1717], ["S", "4f", "1/3", "2/3", 0.6029]], "relaxed_in": "r²SCAN+rVV10", "starting_structure": "a measured one from the Crystallography Open Database"}, "notes_on_the_results": {"notes": ["Band gap in G₀W₀, with spin–orbit coupling: 2.76 eV, indirect, from Γ to M. The least direct gap is 3.13 eV, at Γ. Without the coupling the band gap is 2.76 eV. The steps and the error that follow are of that gap.", "In r²SCAN without rVV10, G₀W₀'s two edge states lie 1.91 eV apart. With bare exact exchange in place of r²SCAN's exchange and correlation they would lie 7.5 eV apart, so screening takes back 4.8 eV. The quasiparticles' weights Z are 0.78 at the top and 0.80 at the bottom.", "Convergence: 50 k-points, with the screening and the empty bands cut off at 100 eV, give an unconverged 2.57 eV. Extrapolating the mesh, from 16 and 50 points, changes that by +0.01 eV. Extrapolating the basis, by runs with harder PAW files and cutoffs of up to 260 eV on a coarser mesh, and by a remainder that is fitted to higher cutoffs in small cells, changes it by +0.18 eV. The numerical error is about ±0.07 eV, mostly from the basis."], "on_the_method": {"caveats": ["The numerical error is about ±0.07 eV, mostly from the basis."], "uncertainty_of_the_calculation": {"band gap": "0.07 eV"}}}, "run_times": {"this_calculation": ["G₀W₀@r²SCAN quasiparticle energies with their ground state, 5 runs (8 atoms): from 24 s (16 k-points, 430 bands, 100 eV screening cutoff) to 7.7 min (12 k-points, 885 bands, 165 eV screening cutoff) on 4 vCPUs (Intel Xeon), summing to 13 min.", "G₀W₀@r²SCAN quasiparticle energies with their ground state (8 atoms, 12 k-points, 1,698 bands, 260 eV screening cutoff): 26 min on 16 vCPUs (Intel Xeon).", "r²SCAN+rVV10 single point with band energies (8 atoms, 98 k-points, bands at 10 k-points): 5 s on 4 vCPUs (Intel Xeon).", "r²SCAN single point, 2 runs (8 atoms): 4 s (98 k-points) and 5 s (363 k-points) on 4 vCPUs (Intel Xeon).", "r²SCAN single point with band energies, 3 runs (8 atoms, 98 k-points): from 3 s (bands at 1 k-point) to 6 s (bands at 53 k-points) on 4 vCPUs (Intel Xeon), summing to 13 s.", "r²SCAN+SOC single point with band energies (8 atoms, 98 k-points, with a search for the band edges over many further k-points): 68 s on 16 vCPUs (Intel Xeon).", "Together these used 8.1 vCPU-hours."]}}